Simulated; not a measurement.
{"formula": "C8H7BrN4", "space_group": "Pca2_1", "property": "Bader charges", "method": {"name": "r²SCAN+rVV10, with Bader's analysis of the density", "program": "our DFT code", "known_error": "In our tests on over 100 crystals, our DFT code's and VASP's mean charges of an element differed by 0.01 e in the median, and by about 0.3 e at most, in perchlorates, where our DFT code's match a calculation with all the electrons."}, "notes": ["Sites are numbered by element in the order of the structure's list, and are given only where an element's atoms differ by 0.05 e or more.", "A Bader charge is not an oxidation state: in a salt it's usually smaller, and in an alloy it also counts how the atoms share the space.", "Our own script averages the atoms' charges, and gives any maximum of the density on a bond between two like atoms of a non-metal or metalloid to those atoms.", "The remaining notes are on the crystal's structure and ground state.", "In a crystal of molecules, the gap in r²SCAN+rVV10 was typically 35 to 45% narrower than by G₀W₀ in our tests."], "structure": {"cell": {"a": 5.984, "b": 6.655, "c": 21.405}, "sites": [["C", "4a", -0.0028, 0.2485, 0], ["C", "4a", 0.0261, 0.1896, 0.1743], ["C", "4a", 0.0518, 0.8208, 0.6132], ["C", "4a", 0.0824, 0.2426, 0.0636], ["C", "4a", 0.1072, 0.7994, 0.8807], ["C", "4a", 0.1221, 0.3222, 0.6363], ["C", "4a", 0.2011, 0.311, 0.5756], ["C", "4a", 0.2399, 0.2632, 0.1851], ["H", "4a", 0.0444, 0.6221, 0.1457], ["H", "4a", 0.0458, 0.2426, 0.4049], ["H", "4a", 0.0793, 0.8571, 0.7128], ["H", "4a", 0.0944, 0.3552, 0.5371], ["H", "4a", 0.1314, 0.7046, 0.8399], ["H", "4a", 0.1031, 0.9572, 0.8668], ["H", "4a", 0.2188, 0.8762, 0.604], ["N", "4a", -0.0168, 0.3155, 0.9027], ["N", "4a", 0.1145, 0.3257, 0.9515], ["N", "4a", 0.2056, 0.7652, 0.4222], ["N", "4a", 0.2069, 0.8098, 0.4823], ["Br", "4a", 0.1506, 0.2861, 0.7681]], "relaxed_in": "r²SCAN+rVV10", "starting_structure": "a measured one from the Crystallography Open Database"}, "values": {"mean_charges_e": {"C": 0.15, "H": 0.09, "N": -0.43, "Br": -0.07}, "charges_of_unlike_sites_e": {"C1": 1.01, "C2": 0.01, "C3": -0.02, "C4": 0.02, "C5": 0.3, "C6": 0.01, "C7": -0.02, "C8": -0.13, "H1": 0.08, "H2": 0.13, "H3": 0.08, "H4": 0.1, "H5": 0.09, "H6": 0.07, "H7": 0.09, "N1": -0.09, "N2": -0.64, "N3": -0.34, "N4": -0.65}, "mean_basin_volumes_Å3": {"C": 10.0, "H": 6.3, "N": 12.9, "Br": 37.9}}, "ground_state": {"method": "r²SCAN+rVV10", "program": "our DFT code", "energy_above_hull_meV_per_atom": 332, "magnetic_order": "none"}, "notes_on_the_results": {"notes": ["The remaining notes are on the crystal's structure and ground state.", "Its volume ends 7% smaller than in the measured structure from which it began. The calculation leaves out thermal and zero-point expansion."]}, "run_times": {"this_property": ["Our DFT code, r²SCAN+rVV10 single point with Bader charges (80 atoms, 50 k-points): 63 s on 16 vCPUs (Intel Xeon)."]}}